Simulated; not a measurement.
{"series": "Core levels after adsorption of the hydrides of group 15 on bare Al(111)", "what_changes": "the element", "about": "These values are gathered from the members' own records, and the series may have further members that aren't given here. A pair of members is compared in the methods that have both. The methods disagree on it if two put it in opposite orders, each by more than any stated margin, and it's otherwise too close to tell if one is within that margin. Signs are counted likewise. A percentage is null where the mean size is within the margin. Agreement between methods doesn't show that they're right.", "quantities": [{"quantity": "shift of the named atom's line from the free molecule's, in eV", "methods_and_checks": ["Plane-wave PAW DFT in VASP 6.6.1, as the difference of total energies with and without a core hole, corrected on a surface for the hole's periodic images. Each functional takes the same structure, which r²SCAN+rVV10 in our DFT code relaxed, mostly from a learned potential's proposal. Each element's binding energies are tied to one measured line, so the functionals' agreement on their size shows little, and it's their changes between members that test them. The runs have a frozen core, and on our test molecules r²SCAN's 2p shifts of Al, Si, P and S were on average 6 to 7% larger than all-electron PySCF's, by up to 0.6 eV, and some metals' were off by as large a share or more. A small shift whose initial- and final-state parts nearly cancel can be off by a larger one. A member with unlike atoms of an element gives the sort that its note names. Unless the quantity names an element, that atom can be of another element from one member to the next, as the one that binds comes first. Outside metals each face has its own zero, its vacuum level, so a change of binding energy between faces includes that of their potentials, and spectra wouldn't show it as it stands. Members can differ in their site and coverage, and their own records have the known errors."], "members": [{"member": "NH3", "note": "1s of N in NH3, bonded to 3 H, and to Al of the surface; counted from free NH3's N bonded to 3 H; its sort is unchecked against measurements", "r²SCAN": -0.6, "RPBE": -0.85, "PBEsol": -0.72}, {"member": "PH3", "note": "2p3/2 of P in PH3, bonded to 3 H, and to Al of the surface; counted from free PH3's P bonded to 3 H; its sort is unchecked against measurements", "r²SCAN": -1.58, "RPBE": -1.78, "PBEsol": -1.68}], "agreement": {"margin": 0.1, "all methods": {"on_each_member's_sign": {"agree": 2, "disagree": 0}, "on_each_pair's_order": {"agree": 1, "disagree": 0}}, "RPBE against r²SCAN": {"on_each_member's_sign": {"agree": 2, "disagree": 0}, "on_each_pair's_order": {"agree": 1, "disagree": 0}, "mean_difference": -0.225, "mean_absolute_difference_as_percent_of_the_mean_size": 20.6, "mean_absolute_difference_in_changes_between_members_as_percent_of_their_mean_size": 5.1}, "PBEsol against r²SCAN": {"on_each_member's_sign": {"agree": 2, "disagree": 0}, "on_each_pair's_order": {"agree": 1, "disagree": 0}, "mean_difference": -0.11, "mean_absolute_difference_as_percent_of_the_mean_size": 10.1, "mean_absolute_difference_in_changes_between_members_as_percent_of_their_mean_size": 2.0}}}, {"quantity": "shift from the substrate's own line, of a surface atom that the species has changed, in eV", "methods_and_checks": ["Plane-wave PAW DFT in VASP 6.6.1, as the difference of total energies with and without a core hole, corrected on a surface for the hole's periodic images. Each functional takes the same structure, which r²SCAN+rVV10 in our DFT code relaxed, mostly from a learned potential's proposal. Each element's binding energies are tied to one measured line, so the functionals' agreement on their size shows little, and it's their changes between members that test them. The runs have a frozen core, and on our test molecules r²SCAN's 2p shifts of Al, Si, P and S were on average 6 to 7% larger than all-electron PySCF's, by up to 0.6 eV, and some metals' were off by as large a share or more. A small shift whose initial- and final-state parts nearly cancel can be off by a larger one. A member with unlike atoms of an element gives the sort that its note names. Unless the quantity names an element, that atom can be of another element from one member to the next, as the one that binds comes first. Outside metals each face has its own zero, its vacuum level, so a change of binding energy between faces includes that of their potentials, and spectra wouldn't show it as it stands. Members can differ in their site and coverage, and their own records have the known errors."], "members": [{"member": "NH3", "note": "2p3/2 of surface Al bonded to 6 Al, and to N of the species; its sort is unchecked against measurements", "r²SCAN": 0.46, "RPBE": 0.47, "PBEsol": 0.46}, {"member": "PH3", "note": "2p3/2 of surface Al bonded to 9 Al, and to P of the species; its sort is unchecked against measurements", "r²SCAN": 0.28, "RPBE": 0.3, "PBEsol": 0.3}], "agreement": {"margin": 0.1, "all methods": {"on_each_member's_sign": {"agree": 2, "disagree": 0}, "on_each_pair's_order": {"agree": 1, "disagree": 0}}, "RPBE against r²SCAN": {"on_each_member's_sign": {"agree": 2, "disagree": 0}, "on_each_pair's_order": {"agree": 1, "disagree": 0}, "mean_difference": 0.015, "mean_absolute_difference_as_percent_of_the_mean_size": 4.1, "mean_absolute_difference_in_changes_between_members_as_percent_of_their_mean_size": 5.6}, "PBEsol against r²SCAN": {"on_each_member's_sign": {"agree": 2, "disagree": 0}, "on_each_pair's_order": {"agree": 1, "disagree": 0}, "mean_difference": 0.01, "mean_absolute_difference_as_percent_of_the_mean_size": 2.7, "mean_absolute_difference_in_changes_between_members_as_percent_of_their_mean_size": 11.1}}}]}